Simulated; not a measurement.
{"formula": "RhPt8Ga6", "space_group": "R-3", "property": "Bader charges", "method": {"name": "r²SCAN, with Bader's analysis of the density", "program": "our DFT code", "known_error": "In our tests on over 100 crystals, our DFT code's and VASP's mean charges of an element differed by 0.01 e in the median, and by about 0.3 e at most, in perchlorates, where our DFT code's match a calculation with all the electrons."}, "notes": ["A Bader charge is not an oxidation state: in a salt it's usually smaller, and in an alloy it also counts how the atoms share the space.", "Our own script averages the atoms' charges, and gives any maximum of the density on a bond between two like atoms of a non-metal or metalloid to those atoms.", "Electrons between the atoms, as in an electride, count as an atom's unless the density has a maximum there.", "The values leave out spin–orbit coupling."], "structure": {"cell": {"a": 7.234, "c": 15.627}, "sites": [["Rh", "3a", 0, 0, 0], ["Pt", "6c", 0, 0, 0.333], ["Pt", "18f", -0.0001, 0.3376, 0.891], ["Ga", "18f", 0, 0.6728, 0.9364]], "relaxed_in": "r²SCAN", "starting_structure": "a calculated one from the Alexandria database"}, "values": {"mean_charges_e": {"Rh": -0.38, "Pt": -0.61, "Ga": 0.88}, "mean_basin_volumes_Å3": {"Rh": 17.0, "Pt": 19.8, "Ga": 10.2}}, "ground_state": {"method": "r²SCAN", "program": "our DFT code", "energy_above_hull_meV_per_atom": 58, "magnetic_order": "none"}, "run_times": {"this_property": ["Our DFT code, r²SCAN single point with Bader charges (15 atoms, 448 k-points): 27 s on 16 vCPUs (Intel Xeon)."]}}